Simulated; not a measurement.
{"formula": "CdBeO2", "space_group": "I-42d", "property": "shifts of the vibrations at Γ with pressure", "method": {"name": "harmonic modes at Γ, from force constants by perturbation theory in r²SCAN, in cells with 2% less and more volume, with the shape and atoms relaxed", "program": "The DFT code, with our own scripts for the modes and their slopes", "known_error": "In our tests on 14 insulators without moments, half of 62 measured slopes, all under 10 cm⁻¹ per GPa, were met within 0.4, and nine in ten within 1.1."}, "notes": ["A Grüneisen parameter is −d ln ν/d ln V, and a slope is that times the frequency over the bulk modulus, both at zero pressure and 0 K.", "In our tests, two codes' Grüneisen parameters differed by up to 0.15 for lines above 170 cm⁻¹, and mostly by up to 0.4 for those from 90 to 150, and none under 90 was compared. For a line near 90 cm⁻¹ that pressure softens fast, they were −5.9 and −4.4.", "Polar modes are taken at their transverse frequencies.", "The remaining notes are on the crystal's structure and ground state.", "The gap of an oxide of Zn, Cd, In or tetravalent Sn in r²SCAN is often half the real one."], "values": {"highest_mode_slope_cm-1_per_GPa": 7.8, "highest_mode_gruneisen_parameter": 1.63, "least_gruneisen_parameter_of_modes_from_50_cm-1": 0.17, "modes": [{"frequency_cm-1": 124, "symmetry": "E", "allowed_in": "Raman and infrared", "gruneisen_parameter": 0.3, "slope_cm-1_per_GPa": 0.2, "kinetic_energy_and_motion": "Cd 89%"}, {"frequency_cm-1": 127, "symmetry": "B1", "allowed_in": "Raman", "gruneisen_parameter": 0.7, "slope_cm-1_per_GPa": 0.6, "kinetic_energy_and_motion": "Cd 99%"}, {"frequency_cm-1": 156, "symmetry": "B2", "allowed_in": "Raman and infrared", "gruneisen_parameter": 0.6, "slope_cm-1_per_GPa": 0.7, "kinetic_energy_and_motion": "O 58%, Cd 27%, Be 15%"}, {"frequency_cm-1": 280, "symmetry": "E", "allowed_in": "Raman and infrared", "gruneisen_parameter": 1.3, "slope_cm-1_per_GPa": 2.5, "kinetic_energy_and_motion": "O 58%, Cd 26%, Be 15%"}, {"frequency_cm-1": 367, "symmetry": "E", "allowed_in": "Raman and infrared", "gruneisen_parameter": 0.61, "slope_cm-1_per_GPa": 1.5, "kinetic_energy_and_motion": "O 90%"}, {"frequency_cm-1": 461, "symmetry": "A2", "allowed_in": "neither Raman nor infrared", "gruneisen_parameter": 0.17, "slope_cm-1_per_GPa": 0.5, "kinetic_energy_and_motion": "O 100%"}, {"frequency_cm-1": 503, "symmetry": "A1", "allowed_in": "Raman", "gruneisen_parameter": 0.94, "slope_cm-1_per_GPa": 3.3, "kinetic_energy_and_motion": "O 100%"}, {"frequency_cm-1": 521, "symmetry": "B1", "allowed_in": "Raman", "gruneisen_parameter": 1.19, "slope_cm-1_per_GPa": 4.2, "kinetic_energy_and_motion": "O 99%"}, {"frequency_cm-1": 522, "symmetry": "B2", "allowed_in": "Raman and infrared", "gruneisen_parameter": 0.45, "slope_cm-1_per_GPa": 1.6, "kinetic_energy_and_motion": "O 86%"}, {"frequency_cm-1": 550, "symmetry": "E", "allowed_in": "Raman and infrared", "gruneisen_parameter": 0.83, "slope_cm-1_per_GPa": 3.1, "kinetic_energy_and_motion": "O 86%"}, {"frequency_cm-1": 656, "symmetry": "E", "allowed_in": "Raman and infrared", "gruneisen_parameter": 2.2, "slope_cm-1_per_GPa": 9.9, "kinetic_energy_and_motion": "Be 84%, O 16%; stretches Be–O"}, {"frequency_cm-1": 662, "symmetry": "A2", "allowed_in": "neither Raman nor infrared", "gruneisen_parameter": 1.4, "slope_cm-1_per_GPa": 6.4, "kinetic_energy_and_motion": "O 100%; stretches Be–O"}, {"frequency_cm-1": 672, "symmetry": "B2", "allowed_in": "Raman and infrared", "gruneisen_parameter": 2.21, "slope_cm-1_per_GPa": 10.2, "kinetic_energy_and_motion": "Be 65%, O 35%; stretches Be–O"}, {"frequency_cm-1": 681, "symmetry": "B1", "allowed_in": "Raman", "gruneisen_parameter": 1.28, "slope_cm-1_per_GPa": 6.0, "kinetic_energy_and_motion": "Be 100%; stretches Be–O"}, {"frequency_cm-1": 700, "symmetry": "E", "allowed_in": "Raman and infrared", "gruneisen_parameter": 1.63, "slope_cm-1_per_GPa": 7.8, "kinetic_energy_and_motion": "Be 82%, O 18%; stretches Be–O"}], "bulk_modulus_GPa": 145, "percent_change_of_axes_for_1_percent_of_volume": {"a": 0.1, "c": 0.8}}, "structure": {"cell": {"a": 4.648, "c": 7.667}, "sites": [["Cd", "4a", 0, 0, 0], ["Be", "4b", 0, 0, 0.5], ["O", "8d", 0.3496, 0.25, 0.125]], "relaxed_in": "r²SCAN", "starting_structure": "a calculated one from the Alexandria database"}, "ground_state": {"method": "r²SCAN", "program": "dft", "energy_above_hull_meV_per_atom": 108, "magnetic_order": "none"}, "notes_on_the_results": {"notes": ["A separate calculation of its harmonic spectrum, by frozen waves, found no imaginary mode at its own wavevectors."]}, "run_times": {"this_property": ["r²SCAN relaxation in a fixed cell, 7 runs (8 atoms, 432 k-points): from 9 s (1 step) to 16 s (3 steps) on 4 vCPUs (AMD EPYC), summing to 85 s.", "r²SCAN DFPT Γ-point phonons with their ground state, 3 runs (8 atoms, 200 k-points): 11 to 29 s each on 16 vCPUs (Intel Xeon), summing to 64 s.", "Together these used 23 vCPU-minutes."]}}